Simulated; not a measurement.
{"formula": "YSc5As6", "space_group": "C2/m", "property": "band gap", "method": {"name": "HSE06, without phonons or spin–orbit coupling", "program": "dft", "known_error": "In our tests HSE06 closed several narrow gaps, of up to 0.3 eV, and an optical one of 0.75 eV. A zero can also be false where the real crystal has a lower symmetry."}, "structure": {"cell": {"a": 6.785, "b": 11.75, "c": 6.78, "beta": 109.51}, "sites": [["Y", "2a", 0, 0, 0], ["Sc", "2d", 0, 0.5, 0.5], ["Sc", "4g", 0, 0.3328, 0], ["Sc", "4h", 0, 0.1647, 0.5], ["As", "4i", 0.2571, 0, 0.7456], ["As", "8j", 0.2438, 0.3291, 0.7444]], "relaxed_in": "r²SCAN", "starting_structure": "a calculated one from the Alexandria database"}, "values": {"band_gap_eV": 0.0}, "ground_state": {"method": "r²SCAN", "program": "dft", "energy_above_hull_meV_per_atom": 15, "band_gap_eV": 0.0, "magnetic_order": "none"}, "run_times": {"this_property": ["HSE06 single point with band energies (12 atoms, 4×4×4 k-mesh, bands at 2 k-points): 1.8 min on 16 vCPUs (AMD EPYC)."]}}